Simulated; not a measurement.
{"formula": "AgGaTe2", "space_group": "I-42d", "property": "sound speeds, the Debye temperature, and rough estimates of the thermal conductivity", "method": {"name": "Christoffel's equation for sound, starting from the crystal as relaxed in vdW-DF-cx", "program": "VASP 6.6.1", "run_in": "vdW-DF-cx", "by_quantity": ["Debye temperature, longitudinal speed of sound, transverse speed of sound: vdW-DF-cx, from the elastic constants"], "in_general": "The elastic constants, from strained cells in the ground state's own method, give the speeds and the Debye temperature. Cahill's model gives the conductivity of a glass, and Slack's formula a rough one for the crystal, with no scattering calculated and the anharmonicity guessed from Poisson's ratio. In our test on 51 measured crystals, with r²SCAN's elastic constants, Slack's was typically off by a factor of 2.6, either way. The ground state's own program gives the stresses. Our own scripts fit the elastic constants to them, and apply the published formulas."}, "values": {"longitudinal_sound_speed_of_a_polycrystal_in_km/s": 3.4, "shear_sound_speed_of_a_polycrystal_in_km/s": 1.64, "Debye_mean_of_the_sound_speeds_in_km/s": 1.83, "highest_sound_speed_in_any_direction_in_km/s": 3.59, "lowest_sound_speed_in_any_direction_in_km/s": 1.26, "acoustic_impedance_of_a_polycrystal_in_MRayl": 20.2, "Debye_temperature_from_the_elastic_constants_in_K": 175, "least_lattice_thermal_conductivity_at_300_K_by_Cahill's_model_in_W/(m_K)": 0.37, "lattice_thermal_conductivity_at_300_K_by_Slack's_formula_in_W/(m_K)": 1.0}, "structure": {"cell": {"a": 6.32, "c": 12.101}, "sites": [["Ag", "4a", 0, 0, 0], ["Ga", "4b", 0, 0, 0.5], ["Te", "8d", 0.264, 0.25, 0.125]], "relaxed_in": "vdW-DF-cx", "starting_structure": "a measured one from the Crystallography Open Database"}, "notes_on_the_results": {"notes": ["Sound, from the elastic constants by VASP's vdW-DF-cx: in a polycrystal 3.40 km/s lengthwise and 1.64 in shear, from a bulk modulus of 47.3 GPa, a shear modulus of 16.0 GPa and a density of 5.95 g/cm³. Its acoustic impedance is 20.2 MRayl.", "The three waves' speeds in km/s are 3.24, 1.95 and 1.91 along a; 3.10, 1.91 and 1.91 along c. Over all directions they range from 1.26 to 3.59.", "Debye temperature: 175 K, from a mean speed of 1.83 km/s, which is over the single crystal's directions and weights the slowest waves most.", "Cahill's model gives 0.37 W/(m K) at 300 K for the conductivity that its lattice would have as a glass, which is roughly the least that it could have.", "Slack's formula gives 1 W/(m K) at 300 K, for 8 atoms in the primitive cell and a Grüneisen parameter of 2.12, which is only guessed from Poisson's ratio, 0.35. No scattering of phonons was calculated."]}, "run_times": {"this_calculation": ["The learned potential PET-OMat, finite-difference Hessian to precondition DFT's relaxation, 5 runs (8 atoms): 10 to 13 s each on 4 vCPUs, summing to 57 s.", "VASP, vdW-DF-cx relaxation in a fixed cell for the elastic constants, 5 runs (8 atoms, 11×11×11 k-mesh): from 6.0 min (2 steps) to 35 min (3 steps) on 16 vCPUs (AMD EPYC), summing to 1.7 h.", "VASP, vdW-DF-cx single point for the elastic constants (8 atoms, 11×11×11 k-mesh): 4.1 min on 16 vCPUs (AMD EPYC).", "Together these used 28 vCPU-hours."]}}